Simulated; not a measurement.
{"formula": "HfZr3O8", "space_group": "P1", "property": "point defect", "of": {"defect": "interstitial Zr"}, "method": {"name": "r²SCAN supercell at one k-point, searched from several starting structures in PBEsol, corrected for its size, and set against HSE06's band edges, with the energies of the states that are stable or nearly so from a larger supercell of 192 atoms", "program": "VASP 6.6.1, with our DFT code for the band edges and the permittivity, and pydefect 0.10.1 for the correction", "known_error": "This sort of defect wasn't checked systematically, but donors' levels deeper than 0.1 eV were 0.4 eV from measured ones on average, and anion vacancies' 0.6 eV; formation energies were 0.5 eV off for Schottky and Frenkel pairs, nearly all in halides, and a like calculation of neutral oxygen vacancies was 0.8 eV off; those tests had no larger supercell."}, "notes": ["Charges from +4 to 0 were calculated, in a supercell of 96 atoms whose images lie 10.6 Å apart. There, at one mean-value k-point, away from Γ, VASP relaxed 83 defect structures with PBEsol, and then, with r²SCAN, the best at each charge that the defect held. A relaxation stops, often at its first step in the second functional, once it is predicted to gain under 4 meV more in the first or 8 meV in the second, and that gain is counted. One that runs out of steps may have up to 50 meV left. The size correction (after Kumagai and Oba) uses a static permittivity of 21 to 27 by axis.", "The remaining notes are on the crystal's structure and ground state.", "The gap in r²SCAN is typically 20 to 30% too narrow, by our tests."], "caution": "Some of these results are doubtful; see the notes after them.", "values": {"host_band_gap_eV": 5.54, "stable_charges": [4, 2, 1, 0], "further_charges_may_be_stable": true, "transition_levels": [{"charges": "+4/+2", "above_valence_band_eV": 3.37, "below_conduction_band_eV": 2.17}, {"charges": "+2/+1", "above_valence_band_eV": 3.63, "below_conduction_band_eV": 1.91}, {"charges": "+1/0", "above_valence_band_eV": 3.97, "below_conduction_band_eV": 1.57}], "formation_energy_with_fermi_level_at_valence_band_top_eV": {"+4": -9.23, "+3": -5.85, "+2": -2.49, "+1": 1.14, "0": 5.11}, "formation_energy_with_fermi_level_in_mid_gap_eV": 1.85, "growth_for_these_energies": {"favours_the_defect": "most", "chemical_potentials_from_elements_at_0_K_eV": {"Zr": -0.4}, "in_equilibrium_with": ["the phases into which the crystal would decompose, in its place", "solid HfO₂ from the Materials Project", "solid ZrO (structure by analogy)"]}, "opposite_growth": {"chemical_potentials_from_elements_at_0_K_eV": {"Zr": -9.03}, "in_equilibrium_with": ["the phases into which the crystal would decompose, in its place", "O₂ gas at 1000 K and 1 bar", "solid HfO₂ from the Materials Project"], "adds_to_formation_energy_eV": 8.63}, "unpaired_electrons": {"+4": 0, "+2": 0, "+1": 1, "0": 0}, "capture_of_a_carrier": {"charge_before": 2, "captures": "hole", "zero_phonon_line_eV": 3.36, "relaxation_energy_eV": 0.75, "mean_phonon_energy_meV": 63, "huang_rhys_factor": 11.8, "classical_barrier_to_nonradiative_capture_eV": 2.29, "emission_peak_if_radiative_eV": 2.61, "emission_width_at_300_K_eV": 0.56}}, "structure": {"cell": {"a": 5.062, "b": 5.088, "c": 5.276, "alpha": 89.92, "beta": 89.98, "gamma": 89.85}, "sites": [["Hf", "1a", 0, 0, 0], ["Zr", "1a", 0.0015, 0.4996, 0.5627], ["Zr", "1a", 0.534, 0.9992, 0.501], ["Zr", "1a", 0.5339, 0.4999, 0.0624], ["O", "1a", 0.1996, 0.8585, 0.6688], ["O", "1a", 0.2, 0.3551, 0.8999], ["O", "1a", 0.3337, 0.8597, 0.1672], ["O", "1a", 0.3392, 0.361, 0.4006], ["O", "1a", 0.732, 0.7508, 0.8025], ["O", "1a", 0.7329, 0.2495, 0.7626], ["O", "1a", 0.8059, 0.7519, 0.3005], ["O", "1a", 0.807, 0.2502, 0.261]], "relaxed_in": "r²SCAN", "starting_structure": "an ordered model of a disordered alloy, made by putting other elements into a structure from the Materials Project or the Crystallography Open Database and relaxing it with the learned potential PET-OMat"}, "ground_state": {"method": "r²SCAN", "program": "our DFT code", "energy_above_hull_meV_per_atom": 18, "magnetic_order": "none"}, "notes_on_the_results": {"notes": ["Aligned by the mean electrostatic potential, HSE06's valence-band top lies 0.73 eV below r²SCAN's, and its conduction-band bottom 0.39 eV above r²SCAN's, whose gap is 4.42 eV with the supercell's settings. These values leave out spin–orbit coupling, which hardly changes the ground state's gap. Unless it is said below, a deep level stays put while those edges move, so its depth changes by that edge's shift.", "With r²SCAN, VASP also relaxed the states that are stable or nearly so in a larger supercell, of 192 atoms whose images lie 14.3 Å apart, and corrected them likewise. That changed their energies by +0.61 eV at +4, +0.12 eV at +3, +0.07 eV at +2, −0.01 eV at +1 and 0.00 eV at 0. The results include those changes, while the structures, the relaxation that follows a capture and any other state's energy are the first cell's. Counting from the valence-band top, the first cell alone gave (+4/+2) at 3.64 eV; (+2/+1) at 3.71 eV; (+1/0) at 3.95 eV. A still larger cell might move (+4/+2) and the formation energy by up to as much again, either way.", "The level (+4/+2) takes more than one electron at once, but there the charge +3 lies 0.01 eV higher, so near that a negative U isn't shown.", "At a charge of +4, it has 6 O at 2.00 to 2.11 Å, and one Hf atom has moved 1.0 Å away from it. At a charge of +2, it has 8 O at 2.11 to 2.34 Å, and one O atom has moved 0.8 Å away from it. At a charge of +1, with one unpaired electron and 45% of the atoms' spin on one Zr, it has 8 O at 2.12 to 2.56 Å, and one O atom has moved 0.7 Å away from it. At a charge of 0, it has 8 O at 2.16 to 2.56 Å, and one O atom has moved 0.8 Å away from it.", "These energies put the crystal 18 meV per atom above its competing phases of other formulas, which is within the functional's error, so it is taken as level with them, which narrows the chemical potentials' range or fixes them. From its element at 0 K, whatever else that would form, it costs 0.39 eV less.", "At a charge of +2 the defect can capture a hole from the valence-band top, which frees 3.36 eV. The atoms then move, by 2.3 amu^½ Å in mass-weighted distance, and give 0.75 eV to phonons, so the emission peaks at 2.61 eV. Of that relaxation, 0.32 eV is the correction for the cell's size, mostly for the ions' polarisation beyond it. The motion and its forces are only those within the cell. By the forces that set off that motion, the phonons' mean energy is 63 meV, and so the Huang–Rhys factor is 12. That makes the band 0.51 eV wide at half its height in the cold, and 0.56 eV at 300 K. The two states' parabolas cross 2.3 eV up, which is the classical barrier to capture without light. Any error in HSE06's gap passes into these energies. This capture is at the level (+3/+2), 3.36 eV above the valence-band top and 2.18 eV below the conduction-band bottom. That isn't among the levels above, since the state at a charge of +3 misses being stable by 0.01 eV where it comes nearest. In that state, with one unpaired electron and 48% of the atoms' spin on one Zr, it has 8 O at 2.05 to 2.37 Å. Stiff modes rule the phonons' mean energy, so the Huang–Rhys factor is a lower bound. The hole is taken from its band's edge, though by this method it first traps itself in this crystal, by 0.47 eV, which would lower the zero-phonon line by as much. In our tests in GaN, this method's emission peaks were 0.15 to 0.9 eV too low.", "Where Zr has a partly filled d or f shell, its levels are less sure, since r²SCAN misplaces such a shell. No run was made at a negative charge, since the search stops where PBEsol shows no level of the defect's own for more electrons, so such a state isn't ruled out.", "O₂ is taken as no richer than at 1000 K and 1 bar, and all else is at 0 K. With the Fermi level less than 2.31 eV above the valence-band top its energy is below zero, so it would form until it had pushed the Fermi level back.", "The size correction reaches 1.8 eV in the first supercell, so the energy at a charge of +4 is less sure. Each charge's spin was chosen in PBEsol, at a k-point that splits degenerate levels, so a higher one may be the true one. Only its likeliest places were calculated, so a lower one may have been missed. Only the nearest neighbours are listed, so longer bonds may be left out. HSE06 often makes so wide a gap too narrow, by a few tenths of an eV or, in the widest, by over 2 eV, so levels may lie further from one edge or both than is given, and one just inside the true gap may be missed. The edges' error also passes into the formation energies of charged states, and of those with a shallow or localised carrier."]}, "run_times": {"this_property": ["Our DFT code, r²SCAN single point (12 atoms, 72 k-points): 7 s on 4 vCPUs (AMD EPYC 9R45).", "Our DFT code, HSE06 single point with band energies (12 atoms, 36 k-points, bands at 8 k-points): 76 s on 16 vCPUs (AMD EPYC).", "Our DFT code, r²SCAN single point with band energies (12 atoms, 128 k-points, bands at 4 k-points): 14 s on 4 vCPUs (Intel Xeon 6975P-C).", "Our DFT code, r²SCAN DFPT Γ-point phonons, permittivity and Born charges with their ground state (12 atoms, 72 k-points, further k-points of its own for the field's response): 3.4 min on 4 vCPUs (Intel Xeon Platinum 8259CL).", "pydefect, finite-size charge corrections, 69 runs: 2 to 5 s each on 4 vCPUs, summing to 2.9 min.", "Its runs, timed or not, include those on the perfect crystal, and any on an element, but not those behind its hull of competing phases."]}}